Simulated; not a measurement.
{"formula": "UZr2S6", "space_group": "P-31m", "property": "magnetic ordering temperature, exchange couplings and magnons", "method": {"name": "r²SCAN linear response, with a classical Monte Carlo", "program": "The DFT code and UppASD 6.0.2", "known_error": "Our tests had too few crystals with such spins to give its error."}, "notes": ["These values belong to the calculated collinear order, which may well not be the real one, and another order would have others.", "The spins are turned slightly, with all the electrons free to relax, and the energy is mapped on E = −Σ J e·e over pairs of unit vectors, so a positive J favours parallel spins.", "The response is on a k-mesh of 75 points, with 192 empty bands and a smearing of 0.05 eV.", "The Curie–Weiss temperature is much rougher than an ordering temperature, and can have the wrong sign where couplings compete.", "With the same couplings, quantum spins S would have mean-field and Curie–Weiss temperatures (S + 1)/S times as large as these classical ones.", "The remaining notes are on the crystal's structure and ground state.", "A partly filled 5f shell has several states in r²SCAN, and a calculation can end in one that is up to 0.1 eV per atom above the lowest, with another gap and another ranking of the magnetic orders.", "The ground state's moments on uranium are the spins alone, without the orbital moments that spin–orbit coupling brings. The real moments on uranium, and their order, may be quite different, or they may vanish.", "r²SCAN puts the filled 5f levels of uranium too high and the empty ones too low, so the real gap may be much wider than r²SCAN's.", "r²SCAN+rVV10 can choose the wrong magnetic order, or give one to a crystal that really has none."], "caution": "Some of these results are doubtful; see the notes after them.", "structure": {"cell": {"a": 6.59, "c": 5.827}, "sites": [["U", "1a", 0, 0, 0], ["Zr", "2c", "1/3", "2/3", 0], ["S", "6k", 0.3461, 0, 0.2425]], "relaxed_in": "r²SCAN+rVV10", "starting_structure": "a calculated one from the Alexandria database"}, "values": {"neel_temperature_K": null}, "ground_state": {"method": "r²SCAN+rVV10", "program": "dft", "energy_above_hull_meV_per_atom": 50, "magnetic_order": "antiferromagnetic"}, "notes_on_the_results": {"notes": ["Because of the f moments of U, none of the figures below is given as a value.", "In this calculation it is an insulator, with a gap of 0.30 eV. That is judged on a k-mesh, between whose points so narrow a gap may close. Its spins are U 1.99 μB, with what they induce around them. Spin–orbit coupling is left out, and the functional describes the f moments of U badly, so what follows may be far from the truth.", "The chief couplings in meV, each with the first atom's number of such neighbours and how their spins lie: U–U −0.04 (2 at 5.83 Å, opposed), −1.27 (2 at 6.59 Å, parallel), −0.63 (4 at 6.59 Å, opposed), −0.19 (2 at 8.80 Å, opposed), −0.09 (4 at 8.80 Å, parallel), 0.00 (6 at 8.80 Å, 33% opposed), +0.18 (4 at 11.41 Å, opposed), −0.06 (2 at 11.41 Å, parallel).", "All of one atom's couplings add up to: U −0.14 meV. In such a sum each counts as positive where it favours this order. The model fades them out between 7 and 14 Å, and each sum is of the faded ones, though the chief couplings are given whole. Pairs that the crystal's symmetry relates have different couplings in this order, which no Heisenberg model on a rigid lattice would give. One cause may be that the order strains the cell, so that the pairs' lengths differ from those listed by up to 0.04 Å. The couplings are therefore averaged, and then add up to: U +1.50 meV. In the model, parallel spins lie 3.5 meV per spin above this order, with the structure held.", "Cooled in UppASD, the model ends in a spiral or canted state, 0.90 meV per spin below this order. That gain is 54.5% of the cooled state's energy. In that state the U–U pairs at 6.59 Å that are parallel in this order have a mean cosine of −0.50, and the U–U pairs at 6.59 Å that are opposed in this order have a mean cosine of −0.50. That is for the averaged couplings. With those that were calculated, a small turn lowers this order's energy markedly, so a canted state or another order may lie lower.", "In a classical Monte Carlo (UppASD) the cooled state orders at 7.4 K, against 13 K in mean field. That state isn't the collinear order that was calculated. Couplings from small turns may not hold so far from the calculated order, so they suggest only that turning some spins would lower it. The Curie–Weiss temperature is −22 K for these classical spins.", "In our tests this response put near neighbours' couplings up to about 4 meV too far in favour of the order that it started from. With couplings as weak as these, that can decide whether the order is stable, and raise its temperature and its magnons' energies and speeds.", "The remaining notes are on the crystal's structure and ground state.", "In its magnetic order, a distortion strains the crystal by up to 0.4% and shifts atoms by up to 0.03 Å, which is averaged out in the structure that is given."]}, "run_times": {"this_property": ["r²SCAN single point (18 atoms, 32 k-points, spin-polarised, light settings): 40 s on 4 vCPUs (Intel Xeon).", "r²SCAN single point with exchange couplings (18 atoms, 75 k-points, spin-polarised): 6.3 min on 32 vCPUs (Intel Xeon).", "UppASD, classical Heisenberg Monte Carlo temperature scan with the model's ground state (2 spins and 58 couplings per cell, supercells of some thousands of spins): 43 s on 16 vCPUs (AMD EPYC).", "Together these used 3.6 vCPU-hours."]}}